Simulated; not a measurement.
{"formula": "Sr4CaB3N6", "space_group": "Im-3m", "property": "electric field gradients and quadrupole couplings", "method": {"name": "r²SCAN", "program": "dft", "known_error": "In our tests on 74 crystals, 83 quadrupole couplings of various elements lay typically 10% from the measured ones, and within 25% four times in five, though small ones can be far off."}, "notes": ["The gradients are for atoms at rest. Vzz is the tensor's principal value of largest size. A coupling is the size of eQVzz/h, for the isotope's tabulated quadrupole moment Q (Stone, IAEA, INDC(NDS)-0833, 2021)."], "caution": "Some of these results are doubtful; see the notes after them.", "structure": {"cell": {"a": 7.599}, "sites": [["Sr", "8c", 0.25, 0.25, 0.25], ["Ca", "2a", 0, 0, 0], ["B", "6b", 0, 0.5, 0.5], ["N", "12e", 0.3219, 0, 0]], "relaxed_in": "r²SCAN", "starting_structure": "a guess, made by putting other elements into another crystal's structure, and relaxing or resizing it with learned potentials"}, "values": {"sites": {"Sr": {"Vzz_1e21_V_per_m2": -5.33, "asymmetry": 0.0, "isotope": "87Sr", "quadrupole_coupling_size_MHz": 39.3, "highest_NQR_line_MHz": 6.55}, "Ca": {"Vzz_1e21_V_per_m2": 0.0}, "B": {"Vzz_1e21_V_per_m2": -3.49, "asymmetry": 0.0, "Vzz_axis": "along ⟨100⟩ (towards a neighbouring N)", "isotope": "11B", "quadrupole_coupling_size_MHz": 3.42, "highest_NQR_line_MHz": 1.71}, "N": {"Vzz_1e21_V_per_m2": -0.89, "asymmetry": 0.0, "isotope": "14N", "quadrupole_coupling_size_MHz": 0.441, "highest_NQR_line_MHz": 0.331}}}, "ground_state": {"method": "r²SCAN", "program": "dft", "energy_above_hull_meV_per_atom": 15, "magnetic_order": "none"}, "notes_on_the_results": {"notes": ["Among the atoms of B, Vzz lies along 3 different directions.", "By Löwdin's projections, B's p orbital along the axis of Vzz holds 0.81 electrons, and the two across it 0.67 each on average. These counts move charge from anions to cations, so they compare only between sites with like neighbours, and to about 0.03 electron. In our tests an imbalance of under 0.2 electron followed the gradient poorly.", "At Sr and N, a coarser mesh of k-points may change the gradient by up to a quarter, or by 0.04 × 10²¹ V/m² where it is small.", "The remaining notes are on the crystal's structure and ground state.", "The ground state's Fermi level lies about 1.1 eV above a gap of about 2.6 eV, with 1 electron between them for every 14 atoms."]}, "run_times": {"this_property": ["r²SCAN single point with electric field gradients, 2 runs (14 atoms): 8 s (8×8×8 k-mesh) and 10 s (10×10×10 k-mesh) on 4 vCPUs (AMD EPYC).", "r²SCAN single point (14 atoms, 8×8×8 k-mesh): 14 s on 4 vCPUs (AMD EPYC).", "Together these used 2.1 vCPU-minutes."]}}